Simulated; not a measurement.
{"series": "Responses to fields and strains: Fluorite oxides with 2 Sr on cation sites and 4 Nb on cation sites, in a cell of 32 formula units, stress-free", "what_changes": "the host", "about": "These values are gathered from the members' own records, and the series may have further members that aren't given here. A pair of members is compared in the methods that have both. The methods disagree on it if two put it in opposite orders, each by more than any stated margin, and it's otherwise too close to tell if one is within that margin. Signs are counted likewise. A percentage is null where the mean size is within the margin. Agreement between methods doesn't show that they're right.", "quantities": [{"quantity": "the polar phase's mean static permittivity", "methods_and_checks": ["DFT, for one domain at 0 K, from structures that the learned potential PET-MAD proposed. Each functional has its own relaxations. Against measurements, the static permittivity of stress-free cells in r²SCAN+rVV10 had errors of −31 to +145% (8 values) in HfO2 and its alloys and −11 to +27% (6 values) in ZrO2 and its alloys."], "members": [{"member": "Hf0.5Zr0.5O2", "r²SCAN+rVV10": 27.5, "r²SCAN": 29.1, "PBEsol": 29.0, "LDA": 26.8, "HSE06": 28.6}, {"member": "HfO2", "r²SCAN+rVV10": 25.1, "r²SCAN": 26.5, "PBEsol": 26.6, "LDA": 24.6, "HSE06": 26.1}, {"member": "ZrO2", "r²SCAN+rVV10": 30.0, "r²SCAN": 31.9, "PBEsol": 31.3, "LDA": 28.8, "HSE06": 31.2}], "agreement": {"margin": 0.3, "all methods": {"on_each_member's_sign": {"agree": 3, "disagree": 0}, "on_each_pair's_order": {"agree": 3, "disagree": 0}}, "r²SCAN against r²SCAN+rVV10": {"on_each_member's_sign": {"agree": 3, "disagree": 0}, "on_each_pair's_order": {"agree": 3, "disagree": 0}, "mean_difference": 1.63, "mean_absolute_difference_as_percent_of_the_mean_size": 5.9, "mean_absolute_difference_in_changes_between_members_as_percent_of_their_mean_size": 10.2}, "PBEsol against r²SCAN+rVV10": {"on_each_member's_sign": {"agree": 3, "disagree": 0}, "on_each_pair's_order": {"agree": 3, "disagree": 0}, "mean_difference": 1.43, "mean_absolute_difference_as_percent_of_the_mean_size": 5.2, "mean_absolute_difference_in_changes_between_members_as_percent_of_their_mean_size": 4.1}, "LDA against r²SCAN+rVV10": {"on_each_member's_sign": {"agree": 3, "disagree": 0}, "on_each_pair's_order": {"agree": 3, "disagree": 0}, "mean_difference": -0.8, "mean_absolute_difference_as_percent_of_the_mean_size": 2.9, "mean_absolute_difference_in_changes_between_members_as_percent_of_their_mean_size": 14.3}, "HSE06 against r²SCAN+rVV10": {"on_each_member's_sign": {"agree": 3, "disagree": 0}, "on_each_pair's_order": {"agree": 3, "disagree": 0}, "mean_difference": 1.1, "mean_absolute_difference_as_percent_of_the_mean_size": 4.0, "mean_absolute_difference_in_changes_between_members_as_percent_of_their_mean_size": 4.1}}}, {"quantity": "the polar phase's e33, in C/m²", "methods_and_checks": ["DFT, for one domain at 0 K, from structures that the learned potential PET-MAD proposed. Each functional has its own relaxations. Signs are for an axis along the polarisation, as counted from the fluorite structure. This quantity wasn't checked against measurements in HfO2 or ZrO2."], "members": [{"member": "Hf0.5Zr0.5O2", "r²SCAN+rVV10": -1.26, "r²SCAN": -1.25, "PBEsol": -1.18, "LDA": -1.27, "HSE06": -1.42}, {"member": "HfO2", "r²SCAN+rVV10": -1.2, "r²SCAN": -1.24, "PBEsol": -1.13, "LDA": -1.17, "HSE06": -1.38}, {"member": "ZrO2", "r²SCAN+rVV10": -1.45, "r²SCAN": -1.48, "PBEsol": -1.3, "LDA": -1.43, "HSE06": -1.62}], "agreement": {"margin": 0.015, "all methods": {"on_each_member's_sign": {"agree": 3, "disagree": 0}, "on_each_pair's_order": {"agree": 2, "disagree": 0, "too_close_to_tell": 1}}, "r²SCAN against r²SCAN+rVV10": {"on_each_member's_sign": {"agree": 3, "disagree": 0}, "on_each_pair's_order": {"agree": 2, "disagree": 0, "too_close_to_tell": 1}, "mean_difference": -0.02, "mean_absolute_difference_as_percent_of_the_mean_size": 2.0, "mean_absolute_difference_in_changes_between_members_as_percent_of_their_mean_size": 20.0}, "PBEsol against r²SCAN+rVV10": {"on_each_member's_sign": {"agree": 3, "disagree": 0}, "on_each_pair's_order": {"agree": 3, "disagree": 0}, "mean_difference": 0.1, "mean_absolute_difference_as_percent_of_the_mean_size": 7.7, "mean_absolute_difference_in_changes_between_members_as_percent_of_their_mean_size": 32.0}, "LDA against r²SCAN+rVV10": {"on_each_member's_sign": {"agree": 3, "disagree": 0}, "on_each_pair's_order": {"agree": 3, "disagree": 0}, "mean_difference": 0.0133, "mean_absolute_difference_as_percent_of_the_mean_size": 1.5, "mean_absolute_difference_in_changes_between_members_as_percent_of_their_mean_size": 16.0}, "HSE06 against r²SCAN+rVV10": {"on_each_member's_sign": {"agree": 3, "disagree": 0}, "on_each_pair's_order": {"agree": 3, "disagree": 0}, "mean_difference": -0.17, "mean_absolute_difference_as_percent_of_the_mean_size": 13.0, "mean_absolute_difference_in_changes_between_members_as_percent_of_their_mean_size": 8.0}}}, {"quantity": "the polar phase's d33 with its plane clamped, in pm/V", "methods_and_checks": ["DFT, for one domain at 0 K, from structures that the learned potential PET-MAD proposed. Each functional has its own relaxations. Signs are for an axis along the polarisation, as counted from the fluorite structure. This quantity wasn't checked against measurements in HfO2 or ZrO2."], "members": [{"member": "Hf0.5Zr0.5O2", "r²SCAN+rVV10": -3.32, "r²SCAN": -3.33, "PBEsol": -3.23, "LDA": -3.3, "HSE06": -3.75}, {"member": "HfO2", "r²SCAN+rVV10": -3.07, "r²SCAN": -3.24, "PBEsol": -3.02, "LDA": -2.99, "HSE06": -3.62}, {"member": "ZrO2", "r²SCAN+rVV10": -3.94, "r²SCAN": -4.04, "PBEsol": -3.64, "LDA": -3.83, "HSE06": -4.4}], "agreement": {"margin": 0.05, "all methods": {"on_each_member's_sign": {"agree": 3, "disagree": 0}, "on_each_pair's_order": {"agree": 3, "disagree": 0}}, "r²SCAN against r²SCAN+rVV10": {"on_each_member's_sign": {"agree": 3, "disagree": 0}, "on_each_pair's_order": {"agree": 3, "disagree": 0}, "mean_difference": -0.0933, "mean_absolute_difference_as_percent_of_the_mean_size": 2.7, "mean_absolute_difference_in_changes_between_members_as_percent_of_their_mean_size": 18.4}, "PBEsol against r²SCAN+rVV10": {"on_each_member's_sign": {"agree": 3, "disagree": 0}, "on_each_pair's_order": {"agree": 3, "disagree": 0}, "mean_difference": 0.147, "mean_absolute_difference_as_percent_of_the_mean_size": 4.3, "mean_absolute_difference_in_changes_between_members_as_percent_of_their_mean_size": 28.7}, "LDA against r²SCAN+rVV10": {"on_each_member's_sign": {"agree": 3, "disagree": 0}, "on_each_pair's_order": {"agree": 3, "disagree": 0}, "mean_difference": 0.07, "mean_absolute_difference_as_percent_of_the_mean_size": 2.0, "mean_absolute_difference_in_changes_between_members_as_percent_of_their_mean_size": 10.3}, "HSE06 against r²SCAN+rVV10": {"on_each_member's_sign": {"agree": 3, "disagree": 0}, "on_each_pair's_order": {"agree": 3, "disagree": 0}, "mean_difference": -0.48, "mean_absolute_difference_as_percent_of_the_mean_size": 13.9, "mean_absolute_difference_in_changes_between_members_as_percent_of_their_mean_size": 13.8}}}, {"quantity": "the tetragonal phase's mean static permittivity", "methods_and_checks": ["DFT, for one domain at 0 K, from structures that the learned potential PET-MAD proposed. Each functional has its own relaxations. Against measurements, the static permittivity of stress-free cells in r²SCAN+rVV10 had errors of −31 to +145% (8 values) in HfO2 and its alloys and −11 to +27% (6 values) in ZrO2 and its alloys."], "members": [{"member": "Hf0.5Zr0.5O2", "note": "In every method the tetragonal cell has distorted with the cell's own period, and only 31 to 35% of the Hf and Zr that could have eight bonds keep them. That can halve its permittivity.", "r²SCAN+rVV10": 36.9, "r²SCAN": 38.0, "PBEsol": 35.2, "HSE06": 37.7}, {"member": "HfO2", "note": "In every method the tetragonal cell has distorted with the cell's own period, and only 31 to 38% of the Hf and Zr that could have eight bonds keep them. That can halve its permittivity. The tetragonal phase's ions don't respond linearly to fields of ±1 MV/cm in r²SCAN+rVV10, so its linear values may hold only for much smaller ones.", "r²SCAN+rVV10": 37.6, "r²SCAN": 39.4, "PBEsol": 35.4, "LDA": 66.5}, {"member": "ZrO2", "note": "In r²SCAN+rVV10, r²SCAN, PBEsol and HSE06 the tetragonal cell has distorted with the cell's own period, and only 31 to 38% of the Hf and Zr that could have eight bonds keep them. That can halve its permittivity. The other methods are in a less distorted form. The tetragonal phase's ions don't respond linearly to fields of ±1 MV/cm in r²SCAN+rVV10, so its linear values may hold only for much smaller ones.", "r²SCAN+rVV10": 40.6, "r²SCAN": 37.7, "PBEsol": 36.2, "LDA": 45.8, "HSE06": 35.8}], "agreement": {"margin": 0.4, "all methods": {"on_each_member's_sign": {"agree": 3, "disagree": 0}, "on_each_pair's_order": {"agree": 0, "disagree": 2, "too_close_to_tell": 1}}, "r²SCAN against r²SCAN+rVV10": {"on_each_member's_sign": {"agree": 3, "disagree": 0}, "on_each_pair's_order": {"agree": 1, "disagree": 1, "too_close_to_tell": 1}, "mean_difference": 0.0, "mean_absolute_difference_as_percent_of_the_mean_size": 5.0, "mean_absolute_difference_in_changes_between_members_as_percent_of_their_mean_size": 127.0}, "PBEsol against r²SCAN+rVV10": {"on_each_member's_sign": {"agree": 3, "disagree": 0}, "on_each_pair's_order": {"agree": 2, "disagree": 0, "too_close_to_tell": 1}, "mean_difference": -2.77, "mean_absolute_difference_as_percent_of_the_mean_size": 7.2, "mean_absolute_difference_in_changes_between_members_as_percent_of_their_mean_size": 73.0}, "HSE06 against r²SCAN+rVV10": {"on_each_member's_sign": {"agree": 2, "disagree": 0}, "on_each_pair's_order": {"agree": 0, "disagree": 1}, "mean_difference": -2.0, "mean_absolute_difference_as_percent_of_the_mean_size": 7.2, "mean_absolute_difference_in_changes_between_members_as_percent_of_their_mean_size": 151.4}, "LDA against r²SCAN+rVV10": {"on_each_member's_sign": {"agree": 2, "disagree": 0}, "on_each_pair's_order": {"agree": 0, "disagree": 1}, "mean_difference": 17.0, "mean_absolute_difference_as_percent_of_the_mean_size": 43.6, "mean_absolute_difference_in_changes_between_members_as_percent_of_their_mean_size": 790.0}}}, {"quantity": "the monoclinic phase's mean static permittivity", "methods_and_checks": ["DFT, for one domain at 0 K, from structures that the learned potential PET-MAD proposed. Each functional has its own relaxations. Against measurements, the static permittivity of stress-free cells in r²SCAN+rVV10 had errors of −31 to +145% (8 values) in HfO2 and its alloys and −11 to +27% (6 values) in ZrO2 and its alloys."], "members": [{"member": "Hf0.5Zr0.5O2", "r²SCAN+rVV10": 20.5, "r²SCAN": 21.1, "PBEsol": 21.4, "LDA": 20.1, "HSE06": 20.6}, {"member": "HfO2", "r²SCAN+rVV10": 19.3, "r²SCAN": 19.9, "PBEsol": 20.3, "LDA": 19.1, "HSE06": 19.4}, {"member": "ZrO2", "r²SCAN+rVV10": 21.7, "r²SCAN": 22.3, "PBEsol": 22.6, "LDA": 21.1, "HSE06": 21.7}], "agreement": {"margin": 0.2, "all methods": {"on_each_member's_sign": {"agree": 3, "disagree": 0}, "on_each_pair's_order": {"agree": 3, "disagree": 0}}, "r²SCAN against r²SCAN+rVV10": {"on_each_member's_sign": {"agree": 3, "disagree": 0}, "on_each_pair's_order": {"agree": 3, "disagree": 0}, "mean_difference": 0.6, "mean_absolute_difference_as_percent_of_the_mean_size": 2.9, "mean_absolute_difference_in_changes_between_members_as_percent_of_their_mean_size": 0.0}, "PBEsol against r²SCAN+rVV10": {"on_each_member's_sign": {"agree": 3, "disagree": 0}, "on_each_pair's_order": {"agree": 3, "disagree": 0}, "mean_difference": 0.933, "mean_absolute_difference_as_percent_of_the_mean_size": 4.6, "mean_absolute_difference_in_changes_between_members_as_percent_of_their_mean_size": 4.2}, "LDA against r²SCAN+rVV10": {"on_each_member's_sign": {"agree": 3, "disagree": 0}, "on_each_pair's_order": {"agree": 3, "disagree": 0}, "mean_difference": -0.4, "mean_absolute_difference_as_percent_of_the_mean_size": 2.0, "mean_absolute_difference_in_changes_between_members_as_percent_of_their_mean_size": 16.7}, "HSE06 against r²SCAN+rVV10": {"on_each_member's_sign": {"agree": 3, "disagree": 0}, "on_each_pair's_order": {"agree": 3, "disagree": 0}, "mean_difference": 0.0667, "mean_absolute_difference_as_percent_of_the_mean_size": 0.3, "mean_absolute_difference_in_changes_between_members_as_percent_of_their_mean_size": 4.2}}}]}